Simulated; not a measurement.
{"formula": "ZrPt9Al2", "space_group": "P4/mmm", "property": "plasma frequency and Fermi velocity", "method": {"name": "r²SCAN", "program": "The DFT code and BoltzTraP2 26.3.1", "known_error": "In our tests on 28 metals, its plasma frequencies missed the measured ones by 13% in the median and were mostly too high, most of all in the magnets Fe and FeSn, at 1.7 and 2.6 times the measured."}, "notes": ["BoltzTraP2 interpolated the bands from 300 irreducible k-points. The sums over the Fermi surface are at 300 K, without spin–orbit coupling. The plasma frequency is Drude's, unscreened. All electrons are taken to have one mean free path λ, which isn't calculated. Correlations that make electrons heavier are left out."], "values": {"plasma_frequency_eV": 3.47, "rms_fermi_velocity_1e5_m_per_s": 3.56, "resistivity_times_mean_free_path_1e-16_ohm_m2": 16.2, "lowest_plasma_frequency_eV": 3.25, "highest_plasma_frequency_eV": 3.58, "resistivity_times_mean_free_path_along_best_axis_1e-16_ohm_m2": 15.1, "resistivity_times_mean_free_path_along_worst_axis_1e-16_ohm_m2": 18.9}, "structure": {"cell": {"a": 3.945, "c": 11.753}, "sites": [["Zr", "1a", 0, 0, 0], ["Pt", "1c", 0.5, 0.5, 0], ["Pt", "2e", 0, 0.5, 0.5], ["Pt", "2h", 0.5, 0.5, 0.3368], ["Pt", "4i", 0, 0.5, 0.173], ["Al", "2g", 0, 0, 0.3403]], "relaxed_in": "r²SCAN", "starting_structure": "a calculated one from the Alexandria database"}, "ground_state": {"method": "r²SCAN", "program": "dft", "energy_above_hull_meV_per_atom": 3, "magnetic_order": "none"}, "notes_on_the_results": {"notes": ["The plasma frequency is 3.58 eV in the ab plane and 3.25 along c, with a root mean square of 3.47. On their own k-mesh, these sums have 0.56 states per eV and atom at the Fermi level.", "The resistivity times λ is 15.1 × 10⁻¹⁶ Ω m² in the ab plane and 18.9 along c, with a harmonic mean of 16.2."]}, "run_times": {"this_property": ["r²SCAN single point with band energies (12 atoms, 256 k-points, bands at 56 k-points): 18 s on 4 vCPUs (AMD EPYC).", "r²SCAN single point with band energies, 4 runs (12 atoms, 256 k-points): from 11 s (bands at 126 k-points) to 27 s (bands at 320 k-points) on 16 vCPUs (AMD EPYC), summing to 74 s.", "BoltzTraP2, band interpolation and Boltzmann transport, 3 runs (12 atoms, 9 bands): from 3 s (56 irreducible k-points) to 4 s (300 irreducible k-points) on 4 vCPUs (AMD EPYC), summing to 11 s.", "Together these used 22 vCPU-minutes."]}}